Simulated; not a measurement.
{"formula": "Ca2SiS4", "space_group": "Pnma", "property": "large polarons", "method": {"name": "r²SCAN, by Fröhlich's model and Feynman's solution of it, from the band masses, the Born charges and the vibrations at Γ", "program": "dft", "known_error": "In our tests on six simple semiconductors and halides, the electrons' coupling lay within 20% of the value that follows from measurements in five (listed by Devreese, arXiv:cond-mat/0004497) and was half of it in CuCl (whose measured phonon we took from memory), and holes, edges of d or f bands and compounds of Pb, Bi or Po weren't tested."}, "notes": ["Masses are in electron masses, at the polar phonons' energy from each band edge, and α is the Fröhlich coupling. The model leaves out short-range forces, which can trap a carrier whatever its α.", "Here k is in the reciprocal vectors of the cell that is given.", "The remaining notes are on the crystal's structure and ground state.", "The gap in r²SCAN is typically 20 to 30% too narrow, by our tests."], "caution": "The crystal's structure or ground state is in some doubt; see the notes after the results.", "values": {"electron_frohlich_coupling": 2.54, "electron_polaron_binding_meV": 107, "electron_polaron_mass_m_e": 2.0, "hole_frohlich_coupling": null, "hole_polaron_binding_meV": null, "hole_polaron_mass_m_e": null, "mean_longitudinal_polar_phonon_meV": 41}, "structure": {"cell": {"a": 13.585, "b": 8.19, "c": 6.218}, "sites": [["Ca", "4a", 0, 0, 0], ["Ca", "4c", 0.227, 0.25, 0.4828], ["Si", "4c", 0.4067, 0.25, 0.9055], ["S", "4c", 0.0532, 0.25, 0.7223], ["S", "4c", 0.4074, 0.25, 0.2455], ["S", "8d", 0.167, 0.5438, 0.2688]], "relaxed_in": "r²SCAN", "starting_structure": "a calculated one from the Materials Project"}, "ground_state": {"method": "r²SCAN", "program": "dft", "energy_above_hull_meV_per_atom": 0, "magnetic_order": "none"}, "notes_on_the_results": {"notes": ["ε∞ is 4.08 and ε₀ is 7.79, and 1/ε∞ − 1/ε₀, as a mean over directions, is 0.117. The longitudinal polar modes that screen most lie between 29 and 70 meV.", "Electrons, at a point near k = (0, 0, 0.45): the conductivity mass is 1.1, and α uses ⟨√m⟩² = 1.3. Summed over the polar modes, α is 2.54, and with a mean phonon of 41 meV the length √(ħ/2mω) is 8.4 Å. The polaron is bound by 107 meV, and its mass is 2.0. With the band's anisotropy, the coupling adds to the polaron's mass, to first order, as α = 3.10 would in a round band. By direction and band, the masses run from about 0.68 to 7.3 or more, so one mass stands for them only roughly.", "Holes, at a point near k = (0, 0, 0.45): by our interpolation, one of their bands is flat, or curves the other way, in some direction, so no mass is given, and the model isn't applied.", "Each band within 0.12 eV of an edge is calculated out to 0.4 Å⁻¹ from it, and interpolated smoothly between the calculated directions. The conductivity mass is from the carriers' mean squared speed in those bands, by Boltzmann's weights. Their kT is set to two fifths of the phonons' energy, so that a parabolic band's current would be carried at that energy.", "For the coupling and the range of masses, a band is taken as a parabola in each direction, which understates α and the polaron's mass where it flattens further out. Where it doesn't reach the phonons' energy, the parabola is fitted where it comes nearest to that, and is rough. In the coupling, a split-off band counts by its Boltzmann factor at 300 K, or is left out if it's over 0.04 eV away and flat in some direction. A polaron's mass is the conductivity mass times the factor that Feynman's whole solution gives for the ellipsoid that best fits its band.", "The remaining notes are on the crystal's structure and ground state.", "Learned potentials relaxed some other structures of this formula and put them higher, and DFT didn't calculate them, so one may still be lower."]}, "run_times": {"this_property": ["r²SCAN DFPT Γ-point phonons, permittivity and Born charges with their ground state (28 atoms, 18 k-points, 18-point k-mesh for the density and further k-points of its own for the field's response): 91 s on 16 vCPUs (AMD EPYC).", "r²SCAN single point with band energies, 3 runs (28 atoms, 18 k-points): from 14 s (bands at 7 k-points) to 2.2 min (bands at 316 k-points) on 16 vCPUs, summing to 3.1 min.", "r²SCAN single point with band energies (28 atoms, 18 k-points, bands at 1 k-point): 18 s on 4 vCPUs (AMD EPYC).", "Together these used 75 vCPU-minutes."]}}